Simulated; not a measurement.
{"formula": "Fe12GaSi3", "space_group": "R-3m", "property": "magnetocrystalline anisotropy and orbital moments", "method": {"name": "r²SCAN with spin–orbit coupling, in the projected form, by second variation, summed by tetrahedra", "program": "dft", "known_error": "On 20 ferromagnetic metals in our tests, given their measured structures and orders, it had the measured easy direction for 16 and the anisotropy constant within a factor of two for 10, but another order can reverse its sign. r²SCAN has no unique form for spins that can tilt. On 60 random magnets with small cells, in the DFT code but with smearing, older PAW data and coarser k-meshes, the spin–orbit part in its multicollinear form, which we trust less, differed from the projected form's by a median of 21%, and had the other sign for 6. In the projected form, second variation came within 10% of self-consistent runs for 56 of the 58 of those that had both."}, "notes": ["The anisotropy field is 2K/M, the magnetic hardness is √(K/μ₀M²), and the bound on the energy product is for a coercivity as large as that field.", "The anisotropy is for 0 K, and includes the dipolar energy. We haven't tested the orbital moments against measurements.", "An element's sites are numbered as they come in the structure.", "The remaining notes are on the crystal's structure and ground state.", "r²SCAN puts the magnetic metals Cr, Fe and Co too low in energy beside many of their compounds, so one that has been made can seem unstable, most of all where that element is among its competing phases.", "r²SCAN can give a metal moments that are too large, or that the real one lacks, and can choose the wrong order."], "structure": {"cell": {"a": 4.005, "c": 39.329}, "sites": [["Fe", "6c", 0, 0, 0.0636], ["Fe", "6c", 0, 0, 0.1256], ["Fe", "6c", 0, 0, 0.1871], ["Fe", "6c", 0, 0, 0.3108], ["Fe", "6c", 0, 0, 0.3757], ["Fe", "6c", 0, 0, 0.438], ["Ga", "3a", 0, 0, 0], ["Si", "3b", 0, 0, 0.5], ["Si", "6c", 0, 0, 0.2487]], "relaxed_in": "r²SCAN", "starting_structure": "a calculated one, made by putting other elements into a structure from the Materials Project or the Crystallography Open Database and relaxing it with the learned potential PET-OMat"}, "values": {"anisotropy_constant_MJ_per_m3": 0.4, "anisotropy_energy_meV_per_magnetic_atom": 0.038, "easy_axis": "c", "direction_is_clear_of_the_k_point_error": true, "anisotropy_field_T": 0.57, "magnetic_hardness_parameter": 0.4, "bound_on_the_energy_product_kJ_per_m3": 540, "spin_magnetisation_T": 1.77, "orbital_moments_μB": {"spins along c": {"Fe1": 0.074, "Fe2": 0.04, "Fe3": 0.058, "Fe4": 0.083, "Fe5": 0.041, "Fe6": 0.058, "Si1": -0.002, "Si2": -0.002}, "spins along a": {"Fe1": 0.07, "Fe2": 0.041, "Fe3": 0.062, "Fe4": 0.072, "Fe5": 0.041, "Fe6": 0.057, "Si1": -0.002, "Si2": -0.003}}}, "ground_state": {"method": "r²SCAN", "program": "dft", "energy_above_hull_meV_per_atom": 33, "magnetic_order": "ferromagnetic"}, "notes_on_the_results": {"notes": ["Spin–orbit coupling is added to the collinear state by second variation. In r²SCAN the spin moments within atomic spheres are Fe1 2.39, Fe2 2.67, Fe3 2.20, Fe4 2.50, Fe5 2.64, Fe6 2.16, Ga −0.09, Si1 −0.09, Si2 −0.09 μB.", "The easy axis is c. Spins at right angles to it, along a, cost 0.0376 meV per magnetic atom more, so K = 0.397 MJ/m³, to within about 0.034 from the k-points and how they are summed.", "In meV per magnetic atom, the energy along a less that along c is made of +0.0320 from spin–orbit coupling in second variation with smearing, +0.0064 from removing the smearing and −0.0008 from the dipolar fields between the atoms (without a sample's shape). Half the change in each element's spin–orbit energy is Fe +0.0320, Ga −0.0009, Si +0.0000. That splits what two elements cause together equally between them, and would add up to the first part if second order were exact.", "Orbital moments are means over a site's atoms, projected on orthogonalised (Löwdin) atomic orbitals, in second variation, and positive where parallel to the atom's spin.", "The dipolar part is summed over the spin density of the run without spin–orbit coupling. It leaves out each atom's field on itself, taking an atom to be all the points that lie nearest to it.", "In its projected form, r²SCAN sees the spin density only along the direction that is being tested, so a tilt of the spins away from that direction has no exchange field.", "The finest k-mesh has 2,048 points. The directions' energies are summed on it by tetrahedra, which have no smearing but converge more slowly with the k-mesh. The density, the spin and orbital moments and the elements' shares have a Gaussian smearing of 0.1 eV. The PAW data and the cutoff, of 561 eV, are the defaults of the DFT code."]}, "run_times": {"this_property": ["r²SCAN single point (16 atoms, 256 k-points, spin-polarised): 44 s on 4 vCPUs (Intel Xeon).", "NumPy and SciPy, dipolar sum over the spin density: 13 s on 4 vCPUs (Intel Xeon).", "r²SCAN single point with force-theorem magnetic anisotropy, continued from the converged state, 2 runs (16 atoms, 256 k-points, spin-polarised): 2.4 min and 8.1 min (2,048-point k-mesh for the non-self-consistent bands) on 4 vCPUs (Intel Xeon).", "Together these used 46 vCPU-minutes."]}}